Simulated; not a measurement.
{"formula": "YAs3O9", "space_group": "Cc", "property": "relaxed structure and formation energy", "method": {"name": "r²SCAN", "program": "dft", "known_error": "On oxides and halides in our tests, it missed measured formation enthalpies by 0.07 eV per atom and volumes by 1% on average. Its competing phases and elements may have used any of our builds. Put on one zero, their energies agreed within 0.13 meV per atom in nine of ten, but about one magnetic run in fifty ended in another state."}, "notes": ["A learned potential took the relaxation's first steps, and DFT finished it. No distortion of lower symmetry was looked for, except any that an order of spins or orbitals brings, so the crystal may be unstable against one.", "The hull is built from a list of measured and predicted phases of these elements, in the same method. Most of those were relaxed by a learned potential and then loosely by DFT, which in a few left the potential's cell as it was.", "In our tests the cohesive energies of 22 transition metals missed by 0.4 eV per atom on average, and a compound carries its elements' errors in proportion.", "A label such as As1 counts that element's sites, in the structure's order.", "The formation energy is relative to hcp Y (ferromagnetic in r²SCAN, unlike the real metal; the moments lower that metal by about 40 meV per Y atom), black As (not its usual form) and O₂ molecules.", "Our list of phases has no other structure of this formula, so none was compared.", "The gap in r²SCAN is typically 20 to 30% too narrow, by our tests."], "values": {"formation_energy_eV_per_atom": -1.815, "energy_above_hull_meV_per_atom": 46, "cohesive_energy_eV_per_atom": 4.76, "band_gap_eV": 4.22, "gap_is_direct": false, "least_direct_gap_eV": 4.31, "density_g_per_cm3": 3.6, "volume_Å3_per_atom": 16.26, "magnetic_order": "none", "dimensions_of_bonding": 3, "is_polar": true, "nearest_neighbours_Å": {"As–O": 1.63, "Y–O": 2.24}, "neighbours": {"Y": "6 O (4 at 2.24, 1 at 2.25 and 1 at 2.27 Å) [YO₆ octahedron, angles 79 to 108°]", "As1, As2 and As3": "4 O at 1.63 to 1.76 Å [AsO₄ tetrahedron, angles 98 to 120°]", "O1, O2, O3, O7, O8 and O9": "1 As at 1.63 to 1.64 Å and 1 Y at 2.24 to 2.27 Å", "O4, O5 and O6": "2 As at 1.74 to 1.76 Å (129 to 134° apart)"}, "lowest_mixture_of_other_formulas": [{"formula": "As2O5", "space_group": "P2_12_12_1", "share_of_atoms": 0.538, "formation_energy_eV_per_atom": -1.209, "structure_is_from": "the Materials Project"}, {"formula": "YAsO4", "space_group": "I4_1/amd", "share_of_atoms": 0.462, "formation_energy_eV_per_atom": -2.621, "structure_is_from": "the Materials Project"}], "energy_above_that_mixture_meV_per_atom": 46}, "structure": {"cell": {"a": 14.724, "b": 6.96, "c": 10.48, "beta": 128.08}, "sites": [["Y", "4a", 0, 0.2298, 0], ["As", "4a", 0.1464, 0.4187, 0.8317], ["As", "4a", 0.2606, 0.0714, 0.7826], ["As", "4a", 0.3542, 0.3905, 0.6691], ["O", "4a", 0.0558, 0.3177, 0.8525], ["O", "4a", 0.0982, 0.4853, 0.1577], ["O", "4a", 0.1304, 0.0138, 0.6216], ["O", "4a", 0.2212, 0.4001, 0.4761], ["O", "4a", 0.2581, 0.2569, 0.8939], ["O", "4a", 0.3413, 0.1626, 0.7252], ["O", "4a", 0.3435, 0.0946, 0.4151], ["O", "4a", 0.3607, 0.4456, 0.287], ["O", "4a", 0.463, 0.3802, 0.6642]], "relaxed_in": "r²SCAN", "before_relaxation": {"source": "a guess, made by putting other elements into another crystal's structure, and relaxing or resizing it with learned potentials", "space_group": "Cc", "cell": {"a": 14.769, "b": 6.993, "c": 10.489, "beta": 127.64}, "sites": [["Y", "4a", 0, 0.2306, 0], ["As", "4a", 0.1462, 0.4154, 0.8294], ["As", "4a", 0.2599, 0.0694, 0.7786], ["As", "4a", 0.3526, 0.3936, 0.6669], ["O", "4a", 0.0568, 0.3151, 0.8526], ["O", "4a", 0.0967, 0.4878, 0.1557], ["O", "4a", 0.1304, 0.0086, 0.6228], ["O", "4a", 0.2223, 0.4054, 0.4731], ["O", "4a", 0.2567, 0.2538, 0.8895], ["O", "4a", 0.3359, 0.1639, 0.715], ["O", "4a", 0.3447, 0.0929, 0.4113], ["O", "4a", 0.3606, 0.4475, 0.2889], ["O", "4a", 0.4612, 0.3812, 0.6622]]}}, "notes_on_the_results": {"notes": ["Through its 6 O, Y shares corners with 6 As. Through its 4 O, each As shares corners with 2 Y and 2 As (As–O–As 129 to 134°).", "The relaxed crystal is itself among the listed phases, one built by analogy with a form of YP₃O₉.", "No moments survive from a start with parallel spins.", "The band gap is indirect, from a point near k = (0.53, 0, −0.63) to Γ. The least direct gap lies at Γ. Here k is in the reciprocal axes of the conventional cell."]}, "run_times": {"relaxation_and_ground_state": ["The learned potential PET-MAD, first guess at the structure, which DFT may not use (26 atoms): 19 s on 4 vCPUs (AMD EPYC).", "r²SCAN single point, 2 runs (26 atoms): 14 s (24 k-points, spin-polarised) and 21 s (96 k-points) on 16 vCPUs (AMD EPYC).", "r²SCAN relaxation (26 atoms, 24 k-points, 6 steps): 20 s on 16 vCPUs (AMD EPYC).", "r²SCAN single point with band energies, 3 runs (26 atoms, 24 k-points): from 10 s (bands at 11 k-points) to 31 s (bands at 72 k-points) on 16 vCPUs (AMD EPYC), summing to 54 s.", "Together these used 30 vCPU-minutes."]}}